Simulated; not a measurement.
{"series": "recombinative desorption, as the cover of the other sites changes (reaction: Cl* + H* → HCl(g); crystal: Si; face: (001)-2×1; a guest atom: with one Ge atom in the nearest like top site that isn't bonded to the site; at the two atoms of one dimer (Si–Cl and Si–H))", "what_changes": "the cover of the other sites", "about": "These values are gathered from the members' own records, and the series may have further members that aren't given here. A pair of members is compared in the methods that have both. The methods disagree on it if two put it in opposite orders, each by more than any stated margin, and it's otherwise too close to tell if one is within that margin. Signs are counted likewise. A percentage is null where the mean size is within the margin. Agreement between methods doesn't show that they're right.", "quantities": [{"quantity": "the largest rise on the whole way from the reactants to the products, any desorption included, in eV", "methods_and_checks": [{"for": ["H"], "about": "Plane-wave PAW DFT on slabs in the DFT code, with no zero-point terms. A learned potential proposed the structures, r²SCAN+rVV10 converged them, and any other method is a single point on those. This sort of step missed our check against measurements. Against 6 measured barriers to the desorption of H₂ from Si, Ge and diamond, and of HCl and HBr from Ge, with zero-point terms added and the lowest of our mechanisms for each, r²SCAN+rVV10 was off by 0.33 eV on average (15% of their mean size), and too high in 4. On the same structures the error was 0.34 eV (15%) in HSE06-D3(BJ), 0.43 eV (19%) in rev-vdW-DF2, 0.49 eV (21%) in RPBE. Of 8 differences over 0.3 eV between those cases, r²SCAN+rVV10 had the right sign in 8, and was off by 0.63 eV (39%) on average. Most of the references rest on desorption peaks with an assumed prefactor, and are uncertain by about 15%. The largest misses, on diamond, are each for one mechanism. RPBE has no dispersion term, so can put a state that dispersion binds, as it does a large adsorbed molecule, far too high. The methods' agreement is therefore also counted without it. A value “on a cluster” is a hybrid's on the slab, corrected to the named method on a cluster that is cut from it, and so isn't independent of that hybrid's."}, {"for": ["none"], "about": "Plane-wave PAW DFT on slabs in the DFT code, with no zero-point terms. A learned potential proposed the structures, r²SCAN+rVV10 converged them, and any other method is a single point on those. This sort of step missed our check against measurements. Against 6 measured barriers to the desorption of H₂ from Si, Ge and diamond, and of HCl and HBr from Ge, with zero-point terms added and the lowest of our mechanisms for each, r²SCAN+rVV10 was off by 0.33 eV on average (15% of their mean size), and too high in 4. On the same structures the error was 0.34 eV (15%) in HSE06-D3(BJ), 0.43 eV (19%) in rev-vdW-DF2, 0.49 eV (21%) in RPBE. Of 8 differences over 0.3 eV between those cases, r²SCAN+rVV10 had the right sign in 8, and was off by 0.63 eV (39%) on average. Most of the references rest on desorption peaks with an assumed prefactor, and are uncertain by about 15%. The largest misses, on diamond, are each for one mechanism. RPBE has no dispersion term, so can put a state that dispersion binds, as it does a large adsorbed molecule, far too high. The methods' agreement is therefore also counted without it."}], "members": [{"member": "H", "note": "No saddle was found. Its own record lists a doubt.", "r²SCAN+rVV10": 3.07, "CCSD(T) on a cluster": 2.99, "HSE06-D3(BJ)": 3.02, "rev-vdW-DF2": 2.82, "RPBE": 2.5, "ωB97M-V on a cluster": 3.12}, {"member": "none", "note": "No saddle was found. Its own record lists a doubt.", "r²SCAN+rVV10": 2.9, "HSE06-D3(BJ)": 2.83, "rev-vdW-DF2": 2.64, "RPBE": 2.29}], "agreement": {"margin": 0.03, "all methods but CCSD(T) on a cluster and RPBE and ωB97M-V on a cluster": {"on_each_member's_sign": {"agree": 2, "disagree": 0}, "on_each_pair's_order": {"agree": 1, "disagree": 0}}, "all methods": {"on_each_member's_sign": {"agree": 2, "disagree": 0}, "on_each_pair's_order": {"agree": 1, "disagree": 0}}, "HSE06-D3(BJ) against r²SCAN+rVV10": {"on_each_member's_sign": {"agree": 2, "disagree": 0}, "on_each_pair's_order": {"agree": 1, "disagree": 0}, "mean_difference": -0.06, "mean_absolute_difference_as_percent_of_the_mean_size": 2.0, "mean_absolute_difference_in_changes_between_members_as_percent_of_their_mean_size": 11.8}, "rev-vdW-DF2 against r²SCAN+rVV10": {"on_each_member's_sign": {"agree": 2, "disagree": 0}, "on_each_pair's_order": {"agree": 1, "disagree": 0}, "mean_difference": -0.255, "mean_absolute_difference_as_percent_of_the_mean_size": 8.5, "mean_absolute_difference_in_changes_between_members_as_percent_of_their_mean_size": 5.9}, "RPBE against r²SCAN+rVV10": {"on_each_member's_sign": {"agree": 2, "disagree": 0}, "on_each_pair's_order": {"agree": 1, "disagree": 0}, "mean_difference": -0.59, "mean_absolute_difference_as_percent_of_the_mean_size": 19.8, "mean_absolute_difference_in_changes_between_members_as_percent_of_their_mean_size": 23.5}}}, {"quantity": "the reaction energy, in eV", "methods_and_checks": [{"for": ["H"], "about": "Plane-wave PAW DFT on slabs in the DFT code, with no zero-point terms. A learned potential proposed the structures, r²SCAN+rVV10 converged them, and any other method is a single point on those. This sort of step missed our check against measurements. Against 6 measured barriers to the desorption of H₂ from Si, Ge and diamond, and of HCl and HBr from Ge, with zero-point terms added and the lowest of our mechanisms for each, r²SCAN+rVV10 was off by 0.33 eV on average (15% of their mean size), and too high in 4. On the same structures the error was 0.34 eV (15%) in HSE06-D3(BJ), 0.43 eV (19%) in rev-vdW-DF2, 0.49 eV (21%) in RPBE. Of 8 differences over 0.3 eV between those cases, r²SCAN+rVV10 had the right sign in 8, and was off by 0.63 eV (39%) on average. Most of the references rest on desorption peaks with an assumed prefactor, and are uncertain by about 15%. The largest misses, on diamond, are each for one mechanism. RPBE has no dispersion term, so can put a state that dispersion binds, as it does a large adsorbed molecule, far too high. The methods' agreement is therefore also counted without it. A value “on a cluster” is a hybrid's on the slab, corrected to the named method on a cluster that is cut from it, and so isn't independent of that hybrid's."}, {"for": ["none"], "about": "Plane-wave PAW DFT on slabs in the DFT code, with no zero-point terms. A learned potential proposed the structures, r²SCAN+rVV10 converged them, and any other method is a single point on those. This sort of step missed our check against measurements. Against 6 measured barriers to the desorption of H₂ from Si, Ge and diamond, and of HCl and HBr from Ge, with zero-point terms added and the lowest of our mechanisms for each, r²SCAN+rVV10 was off by 0.33 eV on average (15% of their mean size), and too high in 4. On the same structures the error was 0.34 eV (15%) in HSE06-D3(BJ), 0.43 eV (19%) in rev-vdW-DF2, 0.49 eV (21%) in RPBE. Of 8 differences over 0.3 eV between those cases, r²SCAN+rVV10 had the right sign in 8, and was off by 0.63 eV (39%) on average. Most of the references rest on desorption peaks with an assumed prefactor, and are uncertain by about 15%. The largest misses, on diamond, are each for one mechanism. RPBE has no dispersion term, so can put a state that dispersion binds, as it does a large adsorbed molecule, far too high. The methods' agreement is therefore also counted without it."}], "members": [{"member": "H", "note": "Its own record lists a doubt.", "r²SCAN+rVV10": 3.07, "CCSD(T) on a cluster": 2.99, "HSE06-D3(BJ)": 3.02, "rev-vdW-DF2": 2.82, "RPBE": 2.5, "ωB97M-V on a cluster": 3.12}, {"member": "none", "note": "Its own record lists a doubt.", "r²SCAN+rVV10": 2.9, "HSE06-D3(BJ)": 2.83, "rev-vdW-DF2": 2.64, "RPBE": 2.29}], "agreement": {"margin": 0.03, "all methods but CCSD(T) on a cluster and RPBE and ωB97M-V on a cluster": {"on_each_member's_sign": {"agree": 2, "disagree": 0}, "on_each_pair's_order": {"agree": 1, "disagree": 0}}, "all methods": {"on_each_member's_sign": {"agree": 2, "disagree": 0}, "on_each_pair's_order": {"agree": 1, "disagree": 0}}, "HSE06-D3(BJ) against r²SCAN+rVV10": {"on_each_member's_sign": {"agree": 2, "disagree": 0}, "on_each_pair's_order": {"agree": 1, "disagree": 0}, "mean_difference": -0.06, "mean_absolute_difference_as_percent_of_the_mean_size": 2.0, "mean_absolute_difference_in_changes_between_members_as_percent_of_their_mean_size": 11.8}, "rev-vdW-DF2 against r²SCAN+rVV10": {"on_each_member's_sign": {"agree": 2, "disagree": 0}, "on_each_pair's_order": {"agree": 1, "disagree": 0}, "mean_difference": -0.255, "mean_absolute_difference_as_percent_of_the_mean_size": 8.5, "mean_absolute_difference_in_changes_between_members_as_percent_of_their_mean_size": 5.9}, "RPBE against r²SCAN+rVV10": {"on_each_member's_sign": {"agree": 2, "disagree": 0}, "on_each_pair's_order": {"agree": 1, "disagree": 0}, "mean_difference": -0.59, "mean_absolute_difference_as_percent_of_the_mean_size": 19.8, "mean_absolute_difference_in_changes_between_members_as_percent_of_their_mean_size": 23.5}}}]}